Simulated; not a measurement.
{"formula": "MnThI6", "space_group": "P-31m", "property": "magnetic ground state among collinear orders", "method": {"name": "r²SCAN+U+rVV10 (U = 1.7 eV on Mn)", "program": "dft", "known_error": "On oxides and halides with a U in our tests, it told rightly whether a magnet has a net moment or is an antiferromagnet in 158 of 184, missed measured ordered moments by 0.3 μB on average, and gave an order to 10 of 11 that really have none. Its competing phases and elements may have used any of our builds. Put on one zero, their energies agreed within 0.13 meV per atom in nine of ten, but about one magnetic run in fifty ended in another state."}, "notes": ["The moments are spins alone, and a site's is that within a sphere whose radius is about 0.4 of its atom's shortest bond.", "The values with spin–orbit coupling rest on a further run, with no atom moved and the spins started along c. All the others leave it out.", "In our tests on five chlorides and bromides, the gap in r²SCAN with a U was up to 1.5 eV too narrow."], "caution": "Some of these results are doubtful; see the notes after them.", "structure": {"cell": {"a": 7.32, "c": 7.281}, "sites": [["Mn", "1a", 0, 0, 0], ["Th", "1b", 0, 0, 0.5], ["I", "6k", 0.3262, 0, 0.2352]], "relaxed_in": "r²SCAN+U+rVV10 (U = 1.7 eV on Mn)", "starting_structure": "a calculated one from the Alexandria database"}, "values": {"magnetic_order": "antiferromagnetic", "kind_of_order_is_decided_in_this_method": true, "net_moment_μB_per_formula_unit": 0.0, "site_moments_μB": {"Mn": [4.62, -4.62]}, "with_spin_orbit": {"sizes_of_spin_moments_μB": {"Mn": 4.62}}, "without_it_on_the_same_k_points": {"sizes_of_spin_moments_μB": {"Mn": 4.62}}, "list_of_orders": [{"order": "the ground state's order (spins opposed in all of the Mn–Mn pairs at 7.28 Å and 2/3 at 7.32 Å)", "energy_meV_per_magnetic_atom": -1.1}, {"order": "spins opposed in all of the Mn–Mn pairs at 7.28 Å and none at 7.32 Å", "energy_meV_per_magnetic_atom": -0.9}, {"order": "spins opposed in none of the Mn–Mn pairs at 7.28 Å and 2/3 at 7.32 Å", "energy_meV_per_magnetic_atom": -0.5}, {"order": "parallel spins", "energy_meV_per_magnetic_atom": 0}]}, "ground_state": {"method": "r²SCAN+U+rVV10", "program": "dft", "energy_above_hull_meV_per_atom": 42}, "notes_on_the_results": {"notes": ["By their coarse meshes of k-points, the list's energies can be several meV off.", "Spins are opposed in all of the Mn–Mn pairs at 7.28 Å and in 2/3 at 7.32 Å. The spins form alternating (101) layers, 4.8 Å apart. With its spins parallel, the net moment is 5.00 μB per formula unit, which counts the spin outside the spheres too. The spins lie 7.3 Å or more apart and hardly couple, so they would be paramagnetic at all but the lowest temperatures.", "This is the lowest state found from eight collinear starts. The list's distances and energies, per Mn, are from rougher runs with fewer k-points, on the structure relaxed from parallel spins. With the full k-points, and relaxed only where that promised a gain, this state lies 1.1 meV per Mn below parallel spins. Relaxing this order promised next to no gain, so its structure is the one to which the parallel start relaxed."]}}